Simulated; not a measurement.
{"formula": "Rb3Y2ScTe6", "space_group": "C2/m", "property": "electric field gradients and quadrupole couplings", "method": {"name": "r²SCAN+rVV10", "program": "dft", "known_error": "In our tests on 74 crystals, 83 quadrupole couplings of various elements lay typically 10% from the measured ones, and within 25% four times in five, though small ones can be far off."}, "notes": ["The gradients are for atoms at rest. Vzz is the tensor's principal value of largest size. A coupling is the size of eQVzz/h, for the isotope's tabulated quadrupole moment Q (Stone, IAEA, INDC(NDS)-0833, 2021). A site's number counts its element's sites in the structure's order.", "Spin–orbit coupling is left out, which can move the gradients at and beside Te. In our tests it moved some heavy elements' by next to nothing, and Bi's in Bi₂Se₃ by over half.", "The remaining notes are on the crystal's structure and ground state.", "The gap in r²SCAN+rVV10 is typically 20 to 30% too narrow, by our tests.", "With spin–orbit coupling a gap in r²SCAN+rVV10 is usually too narrow, so it needn't be nearer the real one than the gap without."], "structure": {"cell": {"a": 7.671, "b": 13.286, "c": 8.799, "beta": 106.91}, "sites": [["Rb", "2a", 0, 0, 0], ["Rb", "4g", 0, 0.3294, 0], ["Y", "4h", 0, 0.1662, 0.5], ["Sc", "2d", 0, 0.5, 0.5], ["Te", "4i", 0.2446, 0, 0.6996], ["Te", "8j", 0.2269, 0.3389, 0.6978]], "relaxed_in": "r²SCAN+rVV10", "starting_structure": "a calculated one from the Alexandria database"}, "values": {"sites": {"Rb1": {"Vzz_1e21_V_per_m2": -3.95, "asymmetry": 0.07, "isotope": "87Rb", "quadrupole_coupling_size_MHz": 12.8, "highest_NQR_line_MHz": 6.38}, "Rb2": {"Vzz_1e21_V_per_m2": -3.86, "asymmetry": 0.01, "isotope": "87Rb", "quadrupole_coupling_size_MHz": 12.5, "highest_NQR_line_MHz": 6.24}, "Y": {"Vzz_1e21_V_per_m2": 0.41, "asymmetry": 0.2}, "Sc": {"Vzz_1e21_V_per_m2": -0.2, "asymmetry": 0.55, "Vzz_axis": "at 52° to its shortest bond (to Te)", "isotope": "45Sc", "quadrupole_coupling_size_MHz": 1.07, "highest_NQR_line_MHz": 0.222}, "Te1": {"Vzz_1e21_V_per_m2": 4.07, "asymmetry": 0.14}, "Te2": {"Vzz_1e21_V_per_m2": 3.98, "asymmetry": 0.22}}}, "ground_state": {"method": "r²SCAN+rVV10", "program": "dft", "energy_above_hull_meV_per_atom": 5, "magnetic_order": "none"}, "run_times": {"this_property": ["r²SCAN+rVV10 single point with electric field gradients (12 atoms, 100 k-points): 22 s on 16 vCPUs (Intel Xeon)."]}}